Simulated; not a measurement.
{"formula": "Sr3UZr2N6", "space_group": "C2/m", "property": "band gap", "method": {"name": "HSE06, without phonons or spin–orbit coupling", "program": "dft", "known_error": "In our tests HSE06 left no gap in two magnets that are measured to have one of about 1 eV or more."}, "notes": ["The calculation keeps the crystal's symmetry, so it could miss a gap that needs orbitals or charges to order, or atoms to pair.", "The remaining notes are on the crystal's structure and ground state.", "A partly filled 5f shell has several states in r²SCAN, and a calculation can end in one that is up to 0.1 eV per atom above the lowest, with another gap and another ranking of the magnetic orders. In our tests, r²SCAN's volumes for metals with moments on uranium ran from 4% too small to 7% too large. In our tests against measurement, r²SCAN bound U₂N₃ too strongly, by 0.12 to 0.15 eV per atom, though it had UN's formation energy right.", "DFT can miss strong correlation in the 5f bands of uranium, so the real states at the Fermi level may be quite different.", "r²SCAN can give a metal moments that are too large, or that the real one lacks, and can choose the wrong order."], "caution": "The crystal's structure or ground state is in some doubt; see the notes after the results.", "values": {"band_gap_eV": 0.0}, "structure": {"cell": {"a": 5.931, "b": 10.267, "c": 6.253, "beta": 108.43}, "sites": [["Sr", "2a", 0, 0, 0], ["Sr", "4g", 0, 0.3308, 0], ["U", "2d", 0, 0.5, 0.5], ["Zr", "4h", 0, 0.1664, 0.5], ["N", "4i", 0.2338, 0, 0.6976], ["N", "8j", 0.2318, 0.334, 0.6976]], "relaxed_in": "r²SCAN", "starting_structure": "a calculated one from the Alexandria database"}, "ground_state": {"method": "r²SCAN", "program": "dft", "energy_above_hull_meV_per_atom": 1, "band_gap_eV": 0.0, "band_gap_with_spin_orbit_eV": 0.0, "magnetic_order": "antiferromagnetic", "kind_of_order_is_decided_in_this_method": false}, "notes_on_the_results": {"notes": ["The remaining notes are on the crystal's structure and ground state.", "The ground state's moments on uranium are the spins alone, without the orbital moments that spin–orbit coupling brings. The real moments on uranium, and their order, may be quite different, and in many such metals they vanish.", "The magnetic order is undecided, since the lowest states are too close to rank with confidence."]}, "run_times": {"this_property": ["HSE06 single point with band energies (24 atoms, 50 k-points, bands at 10 k-points, spin-polarised): 20 min on 16 vCPUs (AMD EPYC).", "HSE06 single point with band energies (24 atoms, 50 k-points, bands at 10 k-points, spin-polarised): 9.2 min on 32 vCPUs (Intel Xeon).", "PBEsol+U single point, 3 runs (24 atoms, 9 k-points, spin-polarised): 12 to 23 s each on 4 vCPUs (AMD EPYC), summing to 49 s.", "PBEsol+U search for the lowest filling of the orbitals (24 atoms, 9 k-points, spin-polarised, light settings): 35 s on 4 vCPUs (AMD EPYC).", "Together these used 10 vCPU-hours."]}}